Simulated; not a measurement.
{"step": "ZrCp2Cl2* + Al* → ZrCp2Cl* + AlCl*", "abbreviations": {"Cp": "cyclopentadienyl, C5H5"}, "face": "D0₂₃-ZrAl₃(110)", "about": "Part of a network of reactions for the thermal atomic layer deposition of ZrAl3 on itself. The slab was cut from the crystal at rev-vdW-DF2's lattice (a = 4.007, c = 17.296 Å), and is 8.6 Å thick, with its lowest 57% of atoms held and Al outermost. In rev-vdW-DF2 it had the lowest surface energy of 26 endings of 5 low-index faces that aren't polar, each in its smallest cell, at chemical potentials midway between those of the film's equilibria with its two neighbouring solids. In rev-vdW-DF2's tests of this slab with Cl, CO and an adatom, a finer k-mesh than the energies' moved an energy of adsorption by up to 0.03 eV (1.9%), a wider cell (where the site was the same) by 0.01 eV (0.7%), and more held layers by 0.05 eV (3.6%), where the percentages are of those energies' mean size. The film is taken to be this form of the crystal, though it may grow in another, or be amorphous.", "method": "Plane-wave PAW DFT in our DFT code. rev-vdW-DF2 made the structures and vibrations, from starts that learned potentials proposed, and r²SCAN+rVV10, optB88-vdW and RPBE are single points on those structures. optB88-vdW is close kin to rev-vdW-DF2, so their agreement shows little, and RPBE has no dispersion, so it binds large fragments too weakly. A star marks what is adsorbed. Each fragment is alone in its cell on a clean face, where a film that grows is crowded and rough. Energies are electronic, with no zero-point energy unless they say so. The slab is Al110Zr30, with its lowest 80 atoms held, in a cell of 2.45 nm² by 30 Å, with a dipole correction. Its k-mesh is 2×2 shifted for structures and 2×2 shifted for energies, which are extrapolated from a Gaussian smearing of 0.2 eV. Each energy had a search for lower electronic states. rev-vdW-DF2's also tested for a magnet, and the other methods have spin only where it found one. Wavenumbers are with the slab held still, so by the reduced mass the stretch of a bond to one of its atoms is too low, by up to about half where that atom is much the lighter. Reactants and products are each at their lowest found, and apart, from runs that aren't among those timed here. For a metal complex that any cycle doses, a whole silane, H2, O2, O3 and N2O, that is only among the forms in which it lands from the gas. Atoms count as bonded within 1.22 times the sum of their covalent radii plus 0.1 Å, and hollows of different stacking aren't told apart.", "search": "The learned potential PET-MAD began 18 scans and 40 guesses with the bonds half made, and refined the lowest, which it also tried at 24 other places. Another learned potential climbed from 32 copies of the lowest tops. DFT tried 4 of the lowest paths, and a lower one may exist. Moves between sites and conformers are taken to be faster than the step. One calculator jumped between all these structures, which is the likely cause of any warning on its trajectory's energy.", "known_errors": ["Against 15 barriers of small molecules on Ru, Rh, Ir and NiAl, derived from measurements (three are those of functionals that match molecular beams, one of them RPBE), the mean absolute error was 0.41 eV (46% of the mean size) in rev-vdW-DF2, 0.50 (55%) in r²SCAN+rVV10, 0.35 (39%) in optB88-vdW and 0.16 (18%) in RPBE. On average rev-vdW-DF2 put the 7 from the gas 0.56 eV (77%) too low, the 5 splittings on the surface 0.29 eV (31%) too low and the 3 recombinations 0.28 eV (22%) too high. In rev-vdW-DF2, 29 differences between them of over 0.2 eV (0.87 on average) were 58% off, and 86% had the right sign. So rev-vdW-DF2 missed our pass mark (0.2 eV and 25%, with differences under 50% off and 85% right in sign). RPBE met it. Trends between faces are barely tested. No measured case had a halogen, a precursor or a large ligand, or was on Mo or a silicide.", "In all 26 whole reactions that were checked against tabulated enthalpies (of metal halides, carbonyls and RuO₄), all four methods put the way from the gaseous precursor to the film too far uphill, by a mean 1.6 to 1.9 eV a molecule (47% to 57% of the mean size). Their spread doesn't show this error, and how it's shared among the steps is unknown.", "A random 162 steps were searched again on PET-MAD alone, about three times as hard and from another seed. In rev-vdW-DF2 its top was over 0.1 eV lower (about 14% of a typical barrier) in 24, and that much higher in 11. Only 10 of the lower ones were converged saddles that lead to the products, and those were at most 0.5 eV lower.", "As a test of the program alone, VASP made r²SCAN+rVV10 single points on the same structures for 1099 steps of smaller fragments without spin. Its barriers differed from our DFT code's by a mean 0.004 eV (0.6% of their mean size), and by at most 0.03."], "outcome": "The top is a saddle that was converged on DFT's forces, with a negative curvature along its mode. DFT relaxations from its two sides gave the structures before and after it. Those could stop at 0.05 eV/Å, so either may be a shelf and no true minimum.", "top_above_the_reactants_eV": {"rev-vdW-DF2": 0.72, "r²SCAN+rVV10": 0.85, "optB88-vdW": 0.75, "RPBE": 1.24, "range": "0.52 eV, 58% of their mean size (0.13 eV without RPBE)"}, "reaction_energy_eV": {"rev-vdW-DF2": -0.19, "r²SCAN+rVV10": -0.19, "optB88-vdW": -0.17, "RPBE": -0.05, "range": "0.14 eV, 93% of their mean size (0.02 eV without RPBE)", "signs": "agree"}, "rates": {"about": "By transition-state theory, at kT/h over the highest in free energy of the top and the two sides, with no tunnelling, diffusion or count of equivalent paths. Where two fragments meet, a constant is per site, and is to be multiplied by both coverages. The adsorbate's atoms vibrate harmonically on a rigid slab, with imaginary modes and those under 50 cm⁻¹ raised to that, which understates the entropy of what is loosely bound.", "°C": [200, 300, 400], "forward": {"rev-vdW-DF2_zero_point_change_to_the_top_eV": 0.0, "rev-vdW-DF2_prefactor_over_the_top_at_300_°C_per_s": "7.3e+11", "log10_rate_constant_per_s": {"rev-vdW-DF2": [4.3, 5.6, 6.5], "r²SCAN+rVV10": [2.8, 4.4, 5.5], "optB88-vdW": [3.9, 5.3, 6.2], "RPBE": [-1.3, 1.0, 2.6], "range": [5.6, 4.6, 3.9], "range_without_RPBE": [1.5, 1.2, 1.0]}}, "backward": {"rev-vdW-DF2_zero_point_change_to_the_top_eV": 0.0, "rev-vdW-DF2_prefactor_over_the_top_at_300_°C_per_s": "3.6e+11", "log10_rate_constant_per_s": {"rev-vdW-DF2": [1.8, 3.5, 4.7], "r²SCAN+rVV10": [0.4, 2.4, 3.8], "optB88-vdW": [1.7, 3.4, 4.6], "RPBE": [-2.2, 0.2, 1.9], "range": [4.0, 3.3, 2.8], "range_without_RPBE": [1.4, 1.1, 0.9]}}}, "in_rev-vdW-DF2": {"apart": {"ZrCp2Cl2*": "Cl to 1 Al (×2)", "Al*": "Al to 5 Al", "AlCl*": "Al to 5 Al", "ZrCp2Cl*": "Zr to 1 Al; Cl to 1 Al"}, "along_the_path": {"before": {"eV_against_the_top_on_the_structures_mesh": -0.43, "parting_Zr1–Cl23_Å": 2.59, "forming_Cl23–Al24_Å": 3.66, "bonded": "Cl to 1 Al (×2); Al to 5 Al"}, "top": {"eV_against_the_top_on_the_structures_mesh": 0.0, "parting_Zr1–Cl23_Å": 3.56, "forming_Cl23–Al24_Å": 3.04, "bonded": "Zr to 1 Al; Cl to 1 Al (×2); Al to 5 Al"}, "after": {"eV_against_the_top_on_the_structures_mesh": -0.73, "parting_Zr1–Cl23_Å": 5.17, "forming_Cl23–Al24_Å": 2.16, "bonded": "Zr to 1 Al; Cl to 1 Al; Al to 4 Al and 1 Zr"}}, "at_the_top": {"bonds_to_the_slab_Å": {"Zr1–Al(s)": [3.5], "Cl22–Al(s)": [2.4], "Cl23–Al(s)": [2.3], "Al24–Al(s)": [2.65, 2.69, 2.75, 2.95, 2.99]}, "own_bonds_Å": {"Zr1–C2": 2.53, "Zr1–C4": 2.56, "C2–C4": 1.42, "Zr1–C6": 2.55, "C4–C6": 1.42, "Zr1–C8": 2.51, "C6–C8": 1.42, "Zr1–C10": 2.52, "C2–C10": 1.42, "C8–C10": 1.42, "Zr1–C12": 2.5, "Zr1–C14": 2.48, "C12–C14": 1.43, "Zr1–C16": 2.54, "C14–C16": 1.42, "Zr1–C18": 2.57, "C16–C18": 1.42, "Zr1–C20": 2.57, "C12–C20": 1.41, "C18–C20": 1.42, "Zr1–Cl22": 2.56}, "bader_charge_e": -0.69, "bader_charges_e": {"Zr1": 1.78, "C2": -0.15, "C4": -0.17, "C6": -0.17, "C8": -0.14, "C10": -0.13, "C12": -0.15, "C14": -0.16, "C16": -0.16, "C18": -0.17, "C20": -0.11, "Cl22": -0.79, "Cl23": -0.86, "Al24": 0.11}, "work_function_eV": {"clean": 4.21, "with_it": 3.73}, "largest_move_of_a_slab_atom_Å": 0.37, "wavenumbers_cm-1": "59i 26 36 43 58 65 83 94 95 128 139 159 166 188 192 203 227 233 249 259 272 300 316 323 585 590 592 596 782 786 797 802 808 821 828 828 830 833 879 884 901 906 998 1004 1010 1014 1046 1052 1059 1061 1125 1126 1242 1247 1355 1358 1366 1369 1420 1423 1429 1429 3086 3087 3103 3116 3139 3142 3152 3155 3163 3174", "structure_Å": "Zr1 0.00 0.00 2.72; C2 1.59 -1.57 3.91; H3 1.26 -2.58 4.14; C4 2.27 -1.18 2.73; H5 2.56 -1.83 1.90; C6 2.54 0.22 2.83; H7 3.08 0.83 2.10; C8 2.01 0.68 4.06; H9 2.06 1.70 4.43; C10 1.45 -0.43 4.74; H11 1.01 -0.42 5.73; C12 -1.41 0.49 4.73; H13 -0.92 0.83 5.65; C14 -1.65 -0.87 4.36; H15 -1.38 -1.76 4.92; C16 -2.36 -0.85 3.13; H17 -2.74 -1.73 2.61; C18 -2.52 0.51 2.73; H19 -3.01 0.86 1.82; C20 -1.95 1.32 3.74; H21 -1.91 2.41 3.72; Cl22 0.33 2.46 2.09; Cl23 -0.54 -3.51 2.50; Al24 0.26 -6.09 1.11; Al(s) -0.19 1.93 -0.19; Al(s) -0.09 -3.25 0.26; Al(s) 0.07 -5.83 -1.51; Al(s) 2.37 -4.79 0.06; Al(s) -2.23 -6.94 -0.22; Al(s) 0.14 -8.46 -0.27"}}, "notes": ["ZrCp2Cl2* is taken as it lands from the gas, with no full bond from its Zr to the slab. A form with one may be much lower, and may be the one in which it lands on another face.", "Whatever has over nine atoms other than H is in a wider cell than the rest. Each energy is taken against its own cell's clean slab."], "run_times": ["a search for a fragment's poses with the learned potential PET-MAD (163 atoms): 2,046 s on 16 vCPUs (AMD EPYC).", "a search for a step's saddles with the learned potential PET-MAD (164 atoms): 4,166 s on 16 vCPUs (AMD EPYC).", "rev-vdW-DF2 search for a saddle and its ends in our DFT code, with the learned potential PET-MAD choosing the steps, 3 runs (164 atoms): 1,732 to 40,463 s each on 16 vCPUs (AMD EPYC, Intel Xeon).", "rev-vdW-DF2 relaxation of a slab in our DFT code (140 atoms): 65 s on 16 vCPUs (AMD EPYC).", "rev-vdW-DF2 single point on a slab in our DFT code, with a search for lower electronic states, 3 runs (140 to 164 atoms): 97 to 837 s each on 16 vCPUs (Intel Xeon).", "r²SCAN+rVV10 single point on a slab in our DFT code, with a search for lower electronic states, 2 runs (140 to 164 atoms): 175 to 479 s each on 16 vCPUs (AMD EPYC, Intel Xeon).", "optB88-vdW single point on a slab in our DFT code, with a search for lower electronic states, 2 runs (140 to 164 atoms): 56 to 142 s each on 16 vCPUs (AMD EPYC, Intel Xeon).", "RPBE single point on a slab in our DFT code, with a search for lower electronic states, 2 runs (140 to 164 atoms): 41 to 240 s each on 16 vCPUs (AMD EPYC, Intel Xeon).", "searches for saddles and their ends with a learned potential, and not DFT (164 atoms): 40 s on one shared H100.", "rev-vdW-DF2 relaxation of a held top in our DFT code, with the learned potential PET-MAD choosing the steps, 2 runs (164 atoms): 533 to 561 s each on 16 vCPUs (Intel Xeon).", "rev-vdW-DF2 force constants of an adsorbate by finite differences in our DFT code, 4 runs (164 atoms): 1,933 to 3,313 s each on 16 vCPUs (Intel Xeon)."]}